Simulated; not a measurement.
{"material": "amorphous AlN", "defect": "H in place of N", "method": "These results are calculated by density functional theory, in the hybrid HSE06 unless a key names another functional. The film is modelled by 6 periodic cells, with no surface, which were chosen from 12 for a low energy and a wide gap. First the learned potential PET-MAD-S 1.6 quenched them from the melt at about 100 K/ps, with springs to keep hot anions from pairing. r²SCAN then aged each by keeping whichever of over 100 local disturbances lowered it, and r²SCAN+rVV10 relaxed it to zero stress. Plain r²SCAN then relaxed its atoms once more. Each site is a random N atom of a cell. The film only relaxes about the defect, and isn't melted or annealed with it, so an impurity that was there during growth may be bonded otherwise. Our plane-wave PAW DFT code relaxed each charge at fixed volume and spin, first in r²SCAN (500 eV) from distorted starts and from the neighbouring charges' structures, and then in HSE06 (450 eV) from the best of those, at the k-point (¼, ¼, ¼), with Γ too for the band edges. Spin–orbit coupling and zero-point motion are left out. Charged cells have Kumagai and Oba's correction, and vertical levels that of Gake et al., both in our own code, with the film's dielectric constants from perturbation theory in r²SCAN, at Γ in one to three of its cells.", "known_error": "In our tests, mostly on vacancies, H and main-group guests in oxides and nitrides, a site's thermodynamic level in HSE06 moved by 0.05 eV in VASP at the same structures (root mean square), by 0.2 in a cell four times as large, and by 0.2 with 60% more starts, which moved a mean of six sites by 0.1. Most hardly moved, and a few by 1 eV or more. Those starts moved HSE06's vertical levels by 0.4 eV, and formation energies in both HSE06 and r²SCAN by 0.2, apart from two sites in Si₃N₄. Where we compared them, HSE06's gaps of such cells lay from about 1.5 eV under measured ones (SiO₂ and AlN) to about 1 over (Nb₂O₅), so whether a level near an edge is in a real film's gap isn't settled.", "check_against_measurements": "We found no measured level of an identified defect in an amorphous nitride. In HSE06, eleven vertical levels in amorphous oxides were 0.9 eV from measured absorption, photoemission and detrapping energies (root mean square), which misses our bar of 0.6, though an absorption also has the attraction that these leave out. The error in a change was 1.2 eV, against 2.1 for predicting none. HSE06's thermodynamic levels in two silicate glasses failed against redox potentials in melts: under 80% of pairs were in order, and changes were worse than predicting none. A melt compensates each charge and these cells don't, and the errors follow the defect's charge, by about 1 eV for each unit.", "definitions": "A level is the Fermi level at which two relaxed charges are equal in energy, whatever barrier lies between them. A vertical level keeps the atoms of its first charge, and has no attraction between electron and hole. Each method's edges are its own highest filled and lowest empty levels of the same cell with nothing added. They can be tail states, and they and the film's own traps can lie on the miscoordinated atoms that a fast quench leaves. U is the level at which a charge gains an electron less that at which it loses one. It is given only at sites where every carrier is on or beside the defect, so its mean needn't be the difference of the mean levels. A carrier counts as spread if under about half of it lies in a sphere of 15 atoms' volume. So small a cell can't hold a shallow, hydrogen-like state. A state with no unpaired electron is spin-restricted. Each method has its own state of each charge, which is the lowest that it found, except that one with a spread carrier has to be 0.7 eV lower to count, and one with a carrier trapped elsewhere 0.5 eV. Charges that weren't tried can be lower, as the film itself can trap further carriers. A bond is any contact within 0.45 Å of the covalent radii's sum that no third atom bridges at over 80°. Formation energies have the Fermi level at the method's own valence edge, and exchange atoms with H₂ molecules and N₂ molecules. They leave out what the glass itself gained, where undoing the defect shows a gain. An atom's spin or share is that in its Voronoi cell.", "charges_tried": ["+2", "+1", "0", "−1"], "site": "6 of 6", "place_angstrom": [8.58, 10.01, 3.69], "bonds_of_the_N_that_was_there_in_r2scan": "Al at 1.87, Al at 1.89, Al at 1.94, Al at 2.05 Å", "the_host_cells_atoms_by_number_of_bonds_in_r2scan": {"Al": {"4": 51, "5": 3}, "N": {"3": 1, "4": 49, "5": 4}}, "structure_before_relaxing_made_from_the_r2scan_host": {"lattice_angstrom": [[10.345, -0.01, -0.03], [-0.01, 10.449, 0.136], [-0.03, 0.136, 10.866]], "positions_angstrom": {"Al1": [2.64, 5.75, 8.43], "Al2": [3.62, 6.28, 2.15], "Al3": [2.04, 7.48, 6.22], "Al4": [5.3, 8.12, 1.53], "Al5": [7.94, 7.96, 10.66], "Al6": [5.84, 3.14, 5.08], "Al7": [6.92, 2.48, 2.46], "Al8": [7.65, 4.36, 9.12], "Al9": [6.53, 1.86, 7.75], "Al10": [9.34, 6.82, 5.36], "Al11": [10.36, 9.59, 3.05], "Al12": [4.44, 0.67, 1.73], "Al13": [5.62, 0.11, 3.79], "Al14": [2.45, 4.37, 10.92], "Al15": [2.85, 9.92, 7.93], "Al16": [1.67, 7.42, 3.79], "Al17": [7.8, 7.5, 7.73], "Al18": [8.33, 1.03, 4.96], "Al19": [0.64, 2.03, 5.98], "Al20": [1.8, 2.66, 8.92], "Al21": [5.23, 5.73, 10.55], "Al22": [6.14, 2.59, 10.86], "Al23": [9.36, 6.73, 2.47], "Al24": [0.4, 8.05, 8.86], "Al25": [0.54, 1.56, 3.34], "Al26": [3.15, 2.39, 3.88], "Al27": [5.68, 9.65, 6.61], "Al28": [4.69, 4.04, 8.49], "Al29": [10.06, 10.11, 10.99], "Al30": [8.53, 9.84, 7.49], "Al31": [0.27, 9.4, 5.95], "Al32": [2.78, 9.32, 10.89], "Al33": [9.11, 4.09, 4.35], "Al34": [3.48, 5.15, 5.01], "Al35": [10.17, 5.59, 10.41], "Al36": [7.68, 0.61, 10.3], "Al37": [5.56, 6.44, 7.21], "Al38": [9.65, 2.34, 0.02], "Al39": [3.6, 1.76, 6.74], "Al40": [4.8, 7.65, 4.52], "Al41": [7.97, 4.5, 6.61], "Al42": [4.19, 0.7, 9.64], "Al43": [6.62, 5.7, 3.8], "Al44": [1.18, 4.6, 2.5], "Al45": [5.08, 8.02, 9.23], "Al46": [2.92, 10.09, 4.82], "Al47": [0.63, 4.9, 7.14], "Al48": [1.4, 7.38, 0.96], "Al49": [4.95, 3.97, 2.18], "Al50": [7.71, 8.61, 4.57], "Al51": [1.81, 1.55, 1.06], "Al52": [8.36, 4.76, 1.29], "Al53": [7.67, 10.29, 2.05], "Al54": [9.46, 1.95, 8.0], "N55": [5.98, 4.13, 9.87], "N56": [0.46, 7.91, 2.46], "N57": [3.27, 7.87, 1.24], "N58": [9.7, 2.33, 4.52], "N59": [6.03, 7.5, 10.78], "N60": [3.22, 0.49, 0.4], "N61": [3.07, 8.22, 4.76], "N62": [5.84, 9.87, 2.08], "N63": [0.7, 6.13, 8.79], "N64": [7.28, 4.28, 4.94], "N65": [0.55, 7.65, 5.19], "N66": [1.05, 10.38, 4.45], "N67": [7.84, 1.72, 0.98], "N68": [8.13, 6.94, 3.87], "N69": [2.37, 2.3, 5.52], "N70": [3.87, 0.68, 3.49], "N71": [0.99, 8.83, 10.5], "N72": [4.44, 6.21, 8.76], "N73": [2.98, 4.07, 9.14], "N74": [9.6, 5.1, 5.93], "N75": [1.31, 5.5, 0.75], "N76": [8.6, 8.37, 6.25], "N77": [0.31, 0.53, 1.61], "N78": [4.03, 4.94, 0.94], "N79": [1.45, 8.81, 7.45], "N80": [6.04, 1.22, 9.56], "N81": [8.82, 8.44, 8.93], "N82": [5.07, 6.1, 5.5], "N83": [7.96, 3.04, 7.82], "N84": [8.89, 6.48, 0.65], "N85": [5.23, 2.29, 1.53], "N86": [1.81, 2.74, 2.59], "N87": [3.94, 10.38, 6.47], "N88": [1.17, 2.86, 10.68], "N89": [6.04, 8.19, 7.69], "N90": [6.69, 1.64, 4.13], "N91": [2.9, 1.29, 8.42], "N92": [3.86, 9.33, 9.39], "N93": [2.34, 5.64, 6.58], "N94": [5.27, 6.83, 2.89], "N95": [7.3, 5.74, 7.82], "N96": [5.13, 2.9, 6.97], "N97": [8.31, 9.46, 0.56], "N98": [9.69, 4.82, 2.73], "N99": [4.41, 3.75, 4.01], "N100": [9.81, 0.56, 6.61], "N101": [7.1, 0.41, 6.77], "N102": [9.38, 1.06, 9.64], "N103": [6.82, 4.38, 2.23], "N104": [5.96, 9.05, 4.88], "N105": [8.92, 4.17, 10.49], "N106": [0.53, 3.06, 7.61], "N107": [2.39, 5.72, 3.46], "H108": [8.58, 10.01, 3.69]}}, "gap_in_hse06_ev": 3.47, "gap_in_r2scan_ev": 2.75, "levels": [{"charges": "+2/+1", "above_valence_edge_in_hse06_ev": 2.26, "below_conduction_edge_in_hse06_ev": 1.21, "above_valence_edge_in_r2scan_ev": 1.65}, {"charges": "+1/0", "above_valence_edge_in_hse06_ev": 1.7, "below_conduction_edge_in_hse06_ev": 1.76, "above_valence_edge_in_r2scan_ev": 1.22}, {"charges": "0/−1", "above_valence_edge_in_hse06_ev": 3.65, "below_conduction_edge_in_hse06_ev": -0.18, "above_valence_edge_in_r2scan_ev": 3.01, "notes_on_hse06": ["Here it lies above the conduction edge, so charge −1 is at best metastable.", "Here a carrier lies mainly on the film's atoms beyond the defect's first neighbours at charge −1, in a trap that the film has anyway or that the defect made."]}, {"charges": "+2/0", "above_valence_edge_in_hse06_ev": 1.98, "below_conduction_edge_in_hse06_ev": 1.49, "above_valence_edge_in_r2scan_ev": 1.44}], "u_by_charge_in_hse06_ev": {"+1": -0.56}, "states_in_hse06": [{"charge": "+2", "unpaired_electrons": 0, "lowest_of_the_charges_tried_at_fermi_levels": "below 1.98 eV", "formation_energy_in_hse06_ev": 0.25, "formation_energy_in_r2scan_ev": 1.63, "correction_included_in_hse06_ev": 0.6, "bonds_of_the_added_H": "Al at 1.79, Al at 1.89 Å", "unpaired_electrons_tried_in_either_method": [0], "starts": {"HSE06": 1, "r²SCAN": 9}, "largest_force_ev_per_angstrom": 0.02, "relaxed_positions_of_atoms_that_moved_over_0.15_angstrom": {"Al11": [10.81, 9.55, 2.85], "Al18": [8.23, 1.33, 5.42], "Al53": [7.59, 10.3, 1.92], "H108": [8.41, 9.79, 3.43]}}, {"charge": "+1", "unpaired_electrons": 1, "carriers": "on or beside the defect", "formation_energy_in_hse06_ev": 2.52, "formation_energy_in_r2scan_ev": 3.28, "correction_included_in_hse06_ev": 0.13, "bonds_of_the_added_H": "Al at 1.73, Al at 1.75 Å", "atoms_with_most_spin": [{"atom": "Al53", "spin": 0.34, "from_the_added_atom_angstrom": 2.7, "bonds": "N at 1.80, N at 1.86, N at 2.06 Å"}, {"atom": "H108", "spin": 0.17}, {"atom": "Al11", "spin": 0.12, "from_the_added_atom_angstrom": 2.7, "bonds": "N at 1.80, N at 1.83, N at 1.85 Å"}], "unpaired_electrons_tried_in_either_method": [1], "starts": {"HSE06": 1, "r²SCAN": 15}, "largest_force_ev_per_angstrom": 0.018, "relaxed_positions_of_atoms_that_moved_over_0.15_angstrom": {"Al11": [10.59, 9.57, 2.84], "Al18": [8.25, 1.14, 5.29], "N69": [2.34, 2.11, 5.49], "H108": [8.53, 10.14, 4.49]}}, {"charge": "0", "unpaired_electrons": 0, "carriers": "on or beside the defect", "lowest_of_the_charges_tried_at_fermi_levels": "above 1.98 eV", "formation_energy_in_hse06_ev": 4.22, "formation_energy_in_r2scan_ev": 4.5, "bonds_of_the_added_H": "Al at 1.60, Al at 1.71 Å", "shortest_new_or_shortened_unbridged_contacts_between_the_films_cations": ["Al11–Al53 at 2.80 Å"], "unpaired_electrons_tried_in_either_method": [0, 2], "starts": {"HSE06": 1, "r²SCAN": 20}, "largest_force_ev_per_angstrom": 0.035, "relaxed_positions_of_atoms_that_moved_over_0.15_angstrom": {"Al11": [10.31, 9.56, 2.87], "Al18": [8.23, 1.17, 5.33], "Al53": [7.7, 10.1, 2.01], "N66": [0.88, 10.32, 4.37], "N69": [2.34, 2.0, 5.48], "N97": [8.26, 9.45, 0.41], "H108": [8.58, 10.21, 4.78]}}, {"charge": "−1", "unpaired_electrons": 1, "carriers": "some trapped elsewhere in the film", "formation_energy_in_hse06_ev": 7.87, "formation_energy_in_r2scan_ev": 7.51, "correction_included_in_hse06_ev": 0.24, "bonds_of_the_added_H": "Al at 1.60, Al at 1.72 Å", "shortest_new_or_shortened_unbridged_contacts_between_the_films_cations": ["Al50–Al53 at 2.74 Å", "Al11–Al53 at 2.82 Å"], "atoms_with_most_spin": [{"atom": "Al53", "spin": 0.25, "from_the_added_atom_angstrom": 2.8, "bonds": "N at 1.83, N at 1.91, Al at 2.74, Al at 2.82 Å"}, {"atom": "Al7", "spin": 0.12, "from_the_added_atom_angstrom": 3.7, "bonds": "N at 1.92, N at 1.95, N at 1.96, N at 2.04 Å"}], "unpaired_electrons_tried_in_either_method": [1], "starts": {"HSE06": 1, "r²SCAN": 16}, "largest_force_ev_per_angstrom": 0.038, "relaxed_positions_of_atoms_that_moved_over_0.15_angstrom": {"Al7": [7.03, 2.3, 2.46], "Al11": [10.32, 9.48, 2.95], "Al18": [8.19, 1.17, 5.3], "Al53": [7.67, 9.98, 2.12], "N66": [0.91, 10.32, 4.41], "N67": [7.89, 2.0, 0.77], "N69": [2.35, 2.09, 5.5], "H108": [8.57, 10.22, 4.77]}}]}